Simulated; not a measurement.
{"formula": "Ag2GeS3", "space_group": "Cc", "property": "Seebeck coefficient against doping and temperature", "of": {"carriers": "electrons"}, "method": {"name": "Boltzmann equation at a constant relaxation time, on r²SCAN's bands with spin–orbit coupling", "program": "The DFT code and BoltzTraP2 26.3.1", "known_error": "In our tests on 18 doped crystals with gaps under 1 eV in r²SCAN, it missed 76 measured coefficients by 24 μV/K in the median, and nine in ten by under 100."}, "notes": ["BoltzTraP2 interpolated the bands from 286 k-points that symmetry leaves distinct, and misses further points near the edges by about 1 meV.", "Each mass is that of one parabolic band with as many electrons and the same conductivity or Seebeck coefficient. Those are of the electrons alone, and count the undoped crystal's own among them.", "The values without an axis are for grains of all orientations side by side. In so low a symmetry the axes are the conductivity's principal ones, which are found anew at each doping and temperature.", "While one sign of carrier conducts, the coefficient depends on how the relaxation time changes with energy, and not on its length. The second set of values has scattering in proportion to the density of states, which in doped crystals missed measurements by more, nearly always falling short, and sometimes had the wrong sign.", "The highest power factor is sought among the dopings of 10¹⁷ to 10²¹ per cm³ that give the coefficient the carriers' own sign, and leave the Fermi level within 0.5 eV of the gap.", "Doping only moves the Fermi level in the static crystal's bands, which is crude at 10²¹ per cm³. Phonon drag and polarons are left out, and whether the crystal can be so doped or so heated isn't calculated.", "The remaining notes are on the crystal's structure and ground state.", "r²SCAN puts Cu's and Ag's filled d levels too high, so such a compound's gap is typically 0.6 to 1.1 eV too narrow, and can close."], "caution": "Some of these results are doubtful; see the notes after them.", "structure": {"cell": {"a": 6.739, "b": 12.371, "c": 6.639, "beta": 105.44}, "sites": [["Ag", "4a", 0, 0.0971, 0], ["Ag", "4a", 0.0213, 0.2593, 0.5112], ["Ge", "4a", 0.4751, 0.0804, 0.4801], ["S", "4a", 0.1058, 0.4334, 0.3427], ["S", "4a", 0.1252, 0.2753, 0.9027], ["S", "4a", 0.1406, 0.0812, 0.3997]], "relaxed_in": "r²SCAN", "starting_structure": "a calculated one from the Open Quantum Materials Database"}, "values": {"net_doping_per_cm3": [1e+18, 1e+19, 1e+20, 1e+21], "seebeck_coefficient_microvolt_per_K": {"300 K": [-270, -106, -30, null], "600 K": [-364, -181, -62, null], "900 K": [-401, -236, -96, null]}, "seebeck_coefficient_with_scattering_by_density_of_states_microvolt_per_K": {"300 K": [-215, -63, -2, null], "600 K": [-302, -122, -9, null], "900 K": [-344, -166, -22, null]}, "seebeck_coefficient_by_axis_microvolt_per_K": {"best conducting": {"300 K": [-270, -107, -32, null], "600 K": [-366, -182, -66, null], "900 K": [-400, -240, -105, null]}, "second": {"300 K": [-269, -105, -27, null], "600 K": [-362, -178, -54, null], "900 K": [-397, -229, -79, null]}, "third": {"300 K": [-271, -107, -31, null], "600 K": [-366, -182, -63, null], "900 K": [-407, -238, -98, null]}}, "conductivity_over_relaxation_time_1e18_per_ohm_m_s": {"300 K": [0.15, 1.4, 9.1, null], "600 K": [0.13, 1.3, 8.7, null], "900 K": [0.13, 1.1, 8.0, null]}, "conductivity_over_relaxation_time_by_axis_1e18_per_ohm_m_s": {"best conducting": {"300 K": [0.18, 1.7, 11, null], "600 K": [0.16, 1.5, 11, null], "900 K": [0.16, 1.4, 10, null]}, "second": {"300 K": [0.15, 1.3, 8.2, null], "600 K": [0.13, 1.2, 7.7, null], "900 K": [0.12, 1.0, 6.9, null]}, "third": {"300 K": [0.12, 1.1, 7.6, null], "600 K": [0.11, 1.0, 7.3, null], "900 K": [0.11, 0.93, 6.8, null]}}, "undoped_seebeck_coefficient_microvolt_per_K": {"600 K": -583, "900 K": -397}, "undoped_seebeck_coefficient_with_scattering_by_density_of_states_microvolt_per_K": {"600 K": -682, "900 K": -433}, "undoped_seebeck_coefficient_by_axis_microvolt_per_K": {"best conducting": {"600 K": -528, "900 K": -369}, "second": {"600 K": -604, "900 K": -408}, "third": {"600 K": -646, "900 K": -428}}, "undoped_conductivity_over_relaxation_time_1e18_per_ohm_m_s": {"600 K": 0.0017, "900 K": 0.05}, "undoped_conductivity_over_relaxation_time_by_axis_1e18_per_ohm_m_s": {"best conducting": {"600 K": 0.0021, "900 K": 0.063}, "second": {"600 K": 0.0016, "900 K": 0.047}, "third": {"600 K": 0.0013, "900 K": 0.041}}, "undoped_carriers_of_each_sign_per_cm3": {"600 K": 1.1e+16, "900 K": 4e+17}, "fermi_level_above_the_conduction_band_bottom_eV": {"300 K": [-0.01, 0.08, 0.34, null], "600 K": [-0.09, 0.05, 0.32, null], "900 K": [-0.18, 0.0, 0.29, null]}, "conductivity_mass_in_electron_masses": {"300 K": [0.19, 0.2, 0.31, null], "600 K": [0.21, 0.22, 0.32, null], "900 K": [0.24, 0.25, 0.35, null]}, "seebeck_mass_in_electron_masses": {"300 K": [0.17, 0.18, 0.22, null], "600 K": [0.18, 0.19, 0.23, null], "900 K": [0.2, 0.2, 0.24, null]}, "highest_power_factor_over_relaxation_time_1e10_W_per_m_K2_s": {"300 K": 1.6, "600 K": 4.3, "900 K": 7.7}, "doping_at_that_power_factor_per_cm3": {"300 K": 6e+18, "600 K": 2e+19, "900 K": 4e+19}, "seebeck_coefficient_at_that_power_factor_microvolt_per_K": {"300 K": -133, "600 K": -137, "900 K": -136}, "gap_of_these_bands_eV": 0.87}, "ground_state": {"method": "r²SCAN", "program": "dft", "energy_above_hull_meV_per_atom": 7, "magnetic_order": "none"}, "notes_on_the_results": {"notes": ["The undoped crystal's own electrons and holes change the coefficient by 10 μV/K or more up to 10¹⁸ per cm³ at 900 K, and the second set's often at heavier doping and lower temperature too. Those values hang on the gap, and on giving electrons and holes the same relaxation time. r²SCAN usually makes a gap too narrow. HSE06 gives these bands a gap of 1.54 eV.", "The bands have a gap of 0.87 eV, against a gap of 0.88 eV without spin–orbit coupling.", "Within 0.3 eV of their bottom, the conduction bands have minima at Γ (one valley).", "The undoped values hang on the gap, and the coefficient above all on the assumption that electrons and holes have the same relaxation time. At 600 K they hold only for a perfect crystal, since a real one's defects can outnumber so few carriers. At 600 K the coefficient can be tens of μV/K off, since the sums count no state over 18 kT from the Fermi level. At 300 K the gap is too wide for the sums to give them.", "A null Seebeck coefficient at one doping is where the Fermi level would lie over 0.5 eV beyond the gap, which wasn't calculated.", "The remaining notes are on the crystal's structure and ground state.", "Started from a learned potential's guess instead, DFT relaxes the crystal into another form, with space group Cc and 21.77 Å³ per atom, which is 7 meV per atom lower.", "The crystal lies 7 meV per atom above another structure of this formula, one from our own calculations in space group Cc too but with its atoms arranged differently."]}, "run_times": {"this_property": ["r²SCAN+SOC single point with band energies, 4 runs (12 atoms, 80 k-points): from 18 s (bands at 5 k-points) to 85 s (bands at 173 k-points) on 16 vCPUs (AMD EPYC), summing to 3.0 min.", "BoltzTraP2, band interpolation and Boltzmann transport (12 atoms, 16 bands, 286 irreducible k-points): 19 s on 4 vCPUs (Intel Xeon).", "BoltzTraP2, band interpolation and search for valleys (12 atoms, 16 bands, 286 irreducible k-points): 14 s on 4 vCPUs (Intel Xeon).", "Together these used 51 vCPU-minutes."]}}